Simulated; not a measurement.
{"material": "amorphous Al₇₆La₂₄ oxide", "family": "amorphous high-κ oxides", "design": {"base": "Al", "second": "La", "second_percent": 24, "third": null, "third_percent": 0, "fourth": null, "fourth_percent": 0, "nitrogen": 0}, "nominal_atomic_percent": {"Al": 30.4, "La": 9.6, "O": 60.0}, "method": "One cell of this glass, which learned potentials quenched from the melt and DFT then relaxed. One cell's values scatter about the glass's. Springs kept the hot anions from pairing. So fast a quench leaves more disorder than a real glass has, and the composition may really crystallise or unmix. VASP then calculated the cells in r²SCAN+rVV10 at one k-point, without spin. A cell counts as relaxed if no force is over 0.15 eV/Å. A learned potential proposes how the ions follow a strain or a field, and directions in which it slides are pinned. That can leave one cell's modulus a fifth too high. The moduli are Voigt's averages, an upper bound. Neighbours are counted within 1.32 times the cation's usual distance to its three nearest anions, and their means are over the cations. The mean bond length averages each kind of bond's median. The formation energy is from the elements' crystals and molecules, whose runs had their own cutoff and k-meshes, with no correction. The electrons' responses are plain r²SCAN's. The spectrum is of independent electrons on a finer mesh, with the empty bands raised by HSE06's shift. Tauc's line is fitted where α is 30,000 to 200,000 per cm, and no gap is given where it ends well below the cells' lowest transitions. The index is at 633 nm, from ε∞ in a finite field, with that spectrum's dispersion.", "check_against_measurements": {"summary": "Against measurements on dense films and bulk glasses of oxides and oxynitrides, this method's mean error, and its root-mean-square error in a change, were: density 1% low and 5% (45 cases); Young's modulus 18% low and 21% (29 cases); index 1% high and 3% (34 cases); dielectric constant κ 3% low and 37% (76 cases); Tauc gap 13% low and 23% (31 cases, and 1 with no value). Over amorphous materials of all sorts, they were 1% high and 2% for 50 bond lengths, and 1% high and 13% for 53 coordination numbers. No formation energy or thermal conductivity was compared.", "properties": {"density": {"bar": "met", "least_change_taken_as_resolved": "12%"}, "Young's modulus": {"bar": "missed, with an error in a change of 21% (23% among films), against a bar of 11% and 64% for predicting no change", "least_change_taken_as_resolved": "26%"}, "refractive index": {"bar": "missed, with an error in a change of 4.1% among films, against a bar of 3.5% and 19% for predicting no change", "least_change_taken_as_resolved": "7%"}, "dielectric constant κ": {"bar": "missed, with an error in a change of 37% (45% among films), against a bar of 15% and 90% for predicting no change", "least_change_taken_as_resolved": "57%"}, "Tauc gap": {"bar": "missed, with an error in a change of 23%, against a bar of 9% and 39% for predicting no change", "least_change_taken_as_resolved": "26%"}, "mean bond length": {"bar": "missed, with an error in a change of 2.7% among films, against a bar of 2% and 22% for predicting no change", "least_change_taken_as_resolved": "4%"}, "mean coordination number": {"bar": "missed, with an error in a change of 13% (15% among films), against a bar of 10% and 69% for predicting no change", "least_change_taken_as_resolved": "17%"}}}, "atoms_in_the_cell": {"Al": 30, "La": 10, "O": 60}, "density_g_per_cm3": 4.237, "youngs_modulus_gpa": 123.31, "mean_coordination": 5.15, "mean_bond_length_angstrom": 2.059, "formation_energy_ev_per_atom": -3.39, "static_dielectric_constant": 13.657, "refractive_index": 1.797, "tauc_gap_ev": 6.177, "bulk_modulus_gpa": 106.115, "shear_modulus_gpa": 47.197, "electronic_dielectric_constant": 3.173, "hse06_gap_between_levels_at_gamma_ev": 5.631, "failures": [], "structure_from_the_learned_potential": {"cubic_cell_side_angstrom": 10.752, "positions_angstrom": {"Al": [[6.125, 5.164, 6.818], [7.11, 0.881, 2.732], [9.542, 5.521, 2.652], [4.677, 3.013, 9.042], [1.638, 1.096, 0.894], [3.945, 3.673, 1.372], [9.873, 7.346, 10.372], [0.405, 2.778, 6.3], [8.867, 4.803, 5.802], [2.017, 8.168, 5.306], [2.099, 8.72, 0.425], [3.955, 10.663, 9.458], [6.455, 4.716, 3.487], [2.235, 6.085, 10.229], [8.228, 7.344, 7.633], [2.168, 1.705, 8.445], [2.06, 9.477, 8.049], [7.405, 3.04, 8.103], [1.996, 10.264, 3.438], [4.84, 0.696, 1.417], [0.598, 4.069, 0.124], [7.409, 8.937, 4.544], [10.125, 7.367, 5.068], [4.811, 6.82, 4.879], [9.227, 2.388, 10.54], [10.411, 10.175, 9.858], [9.966, 4.908, 8.469], [7.496, 6.987, 1.727], [6.681, 3.043, 0.722], [6.924, 1.557, 5.46]], "La": [[9.534, 10.661, 6.616], [1.981, 5.989, 2.635], [3.527, 2.317, 4.288], [4.776, 10.189, 6.215], [5.053, 7.474, 9.387], [7.068, 10.736, 9.533], [2.301, 5.174, 7.064], [9.935, 2.38, 3.067], [9.903, 9.151, 2.323], [4.836, 8.413, 2.279]], "O": [[8.417, 2.939, 1.295], [5.063, 3.643, 10.666], [9.793, 3.885, 9.875], [10.384, 6.926, 3.377], [0.946, 9.224, 4.383], [0.843, 10.178, 0.433], [0.36, 2.315, 0.549], [7.197, 10.569, 5.187], [0.909, 6.919, 5.798], [6.46, 1.292, 1.049], [7.69, 1.634, 7.092], [10.119, 1.78, 5.317], [3.206, 4.219, 2.927], [2.813, 8.589, 6.77], [3.216, 7.173, 0.698], [5.244, 9.607, 8.503], [0.356, 9.679, 8.303], [9.365, 0.806, 9.724], [8.156, 9.091, 7.805], [9.138, 6.801, 1.113], [5.378, 6.135, 3.394], [0.91, 5.192, 9.311], [4.682, 10.104, 0.329], [8.914, 6.585, 6.113], [2.517, 1.068, 10.076], [5.097, 1.312, 9.171], [9.156, 8.858, 4.913], [0.073, 4.714, 1.745], [2.831, 9.099, 9.583], [8.325, 4.399, 7.531], [7.762, 5.478, 2.599], [5.214, 1.716, 5.714], [3.264, 7.467, 4.277], [2.967, 0.244, 7.786], [5.525, 0.002, 2.911], [3.514, 1.85, 1.6], [7.412, 2.19, 3.9], [3.085, 3.192, 8.341], [7.488, 8.388, 2.836], [3.21, 10.745, 4.55], [1.926, 3.261, 5.581], [5.86, 8.232, 5.087], [0.875, 7.386, 0.042], [1.204, 0.871, 2.67], [5.711, 3.633, 2.249], [10.588, 4.409, 6.822], [7.001, 4.672, 5.284], [8.726, 0.255, 2.501], [5.806, 3.791, 7.904], [9.375, 6.61, 8.841], [4.556, 5.676, 6.157], [0.602, 1.803, 7.731], [6.211, 7.339, 0.65], [9.295, 8.999, 10.526], [7.483, 2.587, 9.778], [3.323, 6.182, 8.872], [6.632, 6.599, 7.742], [2.405, 4.552, 0.494], [9.589, 4.498, 4.202], [2.541, 9.245, 2.096]]}}, "structure_relaxed_by_dft": {"cubic_cell_side_angstrom": 10.738, "positions_angstrom": {"Al": [[6.108, 5.152, 6.807], [7.102, 0.884, 2.735], [9.53, 5.519, 2.633], [4.666, 3.014, 9.032], [1.633, 1.094, 0.89], [3.934, 3.675, 1.37], [9.857, 7.328, 10.356], [0.405, 2.775, 6.288], [8.853, 4.794, 5.79], [2.023, 8.158, 5.295], [2.094, 8.709, 0.427], [3.952, 10.651, 9.448], [6.446, 4.71, 3.477], [2.238, 6.078, 10.221], [8.209, 7.338, 7.618], [2.156, 1.695, 8.439], [2.065, 9.451, 8.034], [7.395, 3.027, 8.097], [1.986, 10.259, 3.443], [4.828, 0.701, 1.419], [0.596, 4.064, 0.112], [7.403, 8.922, 4.54], [10.116, 7.353, 5.062], [4.802, 6.806, 4.859], [9.215, 2.384, 10.524], [10.394, 10.154, 9.838], [9.941, 4.902, 8.451], [7.482, 6.973, 1.725], [6.671, 3.045, 0.725], [6.932, 1.557, 5.456]], "La": [[9.526, 10.654, 6.608], [1.971, 5.985, 2.629], [3.536, 2.319, 4.289], [4.788, 10.182, 6.204], [5.047, 7.464, 9.373], [7.062, 10.712, 9.54], [2.288, 5.177, 7.061], [9.925, 2.385, 3.055], [9.896, 9.142, 2.314], [4.835, 8.417, 2.278]], "O": [[8.406, 2.938, 1.297], [5.056, 3.652, 10.654], [9.781, 3.874, 9.85], [10.371, 6.923, 3.367], [0.938, 9.219, 4.392], [0.839, 10.158, 0.428], [0.36, 2.311, 0.538], [7.193, 10.555, 5.173], [0.919, 6.899, 5.78], [6.447, 1.297, 1.057], [7.684, 1.618, 7.091], [10.098, 1.784, 5.306], [3.198, 4.222, 2.928], [2.829, 8.561, 6.761], [3.218, 7.164, 0.7], [5.238, 9.603, 8.496], [0.356, 9.65, 8.287], [9.352, 0.803, 9.706], [8.136, 9.085, 7.804], [9.129, 6.784, 1.114], [5.382, 6.141, 3.368], [0.906, 5.205, 9.299], [4.671, 10.091, 0.335], [8.905, 6.576, 6.11], [2.517, 1.056, 10.066], [5.09, 1.315, 9.174], [9.143, 8.842, 4.923], [0.077, 4.702, 1.736], [2.831, 9.082, 9.572], [8.317, 4.38, 7.514], [7.753, 5.46, 2.586], [5.22, 1.719, 5.707], [3.26, 7.456, 4.254], [2.963, 0.239, 7.778], [5.519, 10.737, 2.914], [3.498, 1.852, 1.598], [7.408, 2.194, 3.896], [3.069, 3.184, 8.339], [7.483, 8.369, 2.838], [3.204, 10.734, 4.553], [1.923, 3.263, 5.565], [5.85, 8.221, 5.078], [0.874, 7.374, 0.05], [1.192, 0.871, 2.662], [5.691, 3.621, 2.257], [10.584, 4.403, 6.818], [6.986, 4.673, 5.271], [8.717, 0.255, 2.497], [5.799, 3.781, 7.893], [9.347, 6.597, 8.829], [4.541, 5.651, 6.128], [0.597, 1.785, 7.71], [6.215, 7.37, 0.636], [9.276, 8.984, 10.515], [7.47, 2.585, 9.774], [3.329, 6.162, 8.865], [6.615, 6.585, 7.729], [2.403, 4.542, 0.492], [9.588, 4.505, 4.195], [2.516, 9.228, 2.1]]}}, "run_times": ["melt and quench on the learned potential PET-MAD-S 1.6 (with VASP's single points, to correct its pressure), 5 runs (100 atoms): 2,953 to 6,976 s each on 4 vCPUs (AMD EPYC, Intel Xeon).", "r²SCAN+rVV10 relaxation in VASP, 6 runs (100 atoms): 258 to 905 s each on 16 vCPUs (AMD EPYC, Intel Xeon).", "r²SCAN response to a field in VASP, 4 runs (100 atoms): 835 to 1,955 s each on 16 vCPUs (AMD EPYC, Intel Xeon).", "r²SCAN+rVV10 force constants in VASP, 4 runs (100 atoms): 545 to 997 s each on 16 vCPUs (AMD EPYC, Intel Xeon).", "r²SCAN+rVV10 elastic constants in VASP, 6 runs (100 atoms): 880 to 1,520 s each on 16 vCPUs (AMD EPYC, Intel Xeon).", "HSE06 levels in VASP, 4 runs (100 atoms): 129 to 681 s each on 16 vCPUs (AMD EPYC, Intel Xeon).", "r²SCAN optical spectrum in VASP, 4 runs (100 atoms): 625 to 1,635 s each on 16 vCPUs (AMD EPYC, Intel Xeon).", "melt and quench on the learned potential PET-MAD-S 1.6 (100 atoms): 7,031 s on 4 vCPUs (AMD EPYC)."]}